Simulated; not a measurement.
{"formula": "Na2Ca(SO4)2", "space_group": "C2/c", "property": "orbital make-up of the electronic states", "method": {"name": "r²SCAN, with Löwdin's projections of the states", "program": "our DFT code", "known_error": "In our tests on 61 crystals, our DFT code and VASP agreed within 0.05 eV on a centre and 1 point on a share nine times in ten, but another choice of orbitals often changes a share by 10 to 60% of itself, and typically moves a centre by 0.1 eV, or by 0.3 for an early metal's d and 0.7 for a metal's p."}, "notes": ["Our DFT code projects the states on free atoms' orbitals, made orthogonal by Löwdin's method, and our own script averages over energy, so counts and shares are approximate.", "A shell's centre is the mean energy of the middle 80% of its filled states, over all its element's atoms, and its marks are the means around their 10% and 90% points. Its count includes its share of the bonds, so a formally empty shell has one too.", "What a shell has below the lowest energy that is counted, as in the 2s bands of N, O and F, is left out, so its count can be short.", "Energies are from the valence-band top, and states are counted down to −12 eV. A shell may have gaps between its marks, so its centre is a mean and needn't be a level. Weight in a distant band can pull a mark far out, and the centre too.", "The shares of the highest filled and the lowest empty state are means over any states that are degenerate with them. Those within 0.3 eV can differ, since a flatter band nearby can outweigh that state.", "The empty d shell of Ca is projected on for the shares, and not for the counts.", "The d shell of Ca is wide enough to take in part of the neighbours' states, so its weight in the filled states can be too high.", "The remaining notes are on the crystal's structure and ground state.", "The gap in r²SCAN is typically 20 to 30% too narrow, by our tests."], "caution": "Some of these results are doubtful; see the notes after them.", "structure": {"cell": {"a": 10.04, "b": 8.278, "c": 8.473, "beta": 111.32}, "sites": [["Na", "8f", 0.1402, 0.0526, 0.4353], ["Ca", "4e", 0, 0.5604, 0.25], ["S", "8f", 0.1852, 0.285, 0.1891], ["O", "8f", 0.1134, 0.128, 0.1331], ["O", "8f", 0.1241, 0.4139, 0.0615], ["O", "8f", 0.1597, 0.2278, 0.7748], ["O", "8f", 0.1616, 0.3354, 0.3455]], "relaxed_in": "r²SCAN", "starting_structure": "a measured one from the Crystallography Open Database"}, "values": {"filled_shells": {"S 3p": {"electrons_per_atom": 1.2, "centre_eV": -5.82, "lower_mark_eV": -6.2, "upper_mark_eV": -4.3}, "O 2p": {"electrons_per_atom": 5.0, "centre_eV": -2.53, "lower_mark_eV": -6.3, "upper_mark_eV": -0.2}}, "shares_within_0.3_eV_of_the_valence_band_top_percent": {"O 2p": 98, "Ca 3d": 1, "the rest": 1}, "shares_within_0.3_eV_of_the_conduction_band_bottom_percent": {"O 2p": 4, "S 3p": 1, "Ca 3d": 1, "the rest": 94}, "shares_of_the_highest_filled_state_percent": {"O 2p": 98, "Ca 3d": 1, "the rest": 1}, "shares_of_the_lowest_empty_state_percent": {"O 2p": 2, "S 3p": 1, "Ca 3d": 1, "the rest": 96}}, "ground_state": {"method": "r²SCAN", "program": "our DFT code", "energy_above_hull_meV_per_atom": 0, "magnetic_order": "none"}, "notes_on_the_results": {"notes": ["The rest of the states lies in shells that aren't named, such as most elements' outer s, or in no orbital, as between the atoms. At the conduction-band bottom it is so large that the named shells are a poor description. Most metals' empty p shells aren't projected on, so their neighbours' counts and shares take in part of that weight."]}, "run_times": {"this_property": ["Our DFT code, r²SCAN single point with density of states, 2 runs (26 atoms, 4×4×4 k-mesh, 567-point k-mesh for the density of states): 29 to 33 s each on 16 vCPUs (AMD EPYC).", "Of these, the runs added for the analysis of the shells (methods run: r²SCAN) used 7.7 vCPU-minutes.", "Of these, the runs added for the analysis of the band edges (methods run: r²SCAN) used 8.8 vCPU-minutes.", "A calculation may also rest on runs that weren't added for it."]}}